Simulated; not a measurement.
{"formula": "K2ReCl6", "space_group": "Fm-3m", "property": "relaxed structure and formation energy", "method": {"name": "r²SCAN+rVV10", "program": "dft", "known_error": "On compounds with a large volume per atom in our tests, it missed measured formation enthalpies by 0.06 eV per atom and volumes by 1.7% on average. Its competing phases and elements may have used one too. Put on one zero, their energies agreed within 0.13 meV per atom in nine of ten, but about one magnetic run in fifty ended in another state."}, "notes": ["A learned potential took the relaxation's first steps, and DFT finished it. No distortion of lower symmetry was looked for, except any that an order of spins or orbitals brings, so the crystal may be unstable against one.", "The values with spin–orbit coupling rest on a further run, with no atom moved and the spins started along c. All the others leave it out.", "The hull is built from a list of measured and predicted phases of these elements, in the same method. Most of those were relaxed by a learned potential and then loosely by DFT, which in a few left the potential's cell as it was.", "In our tests the cohesive energies of 22 transition metals missed by 0.4 eV per atom on average, and a compound carries its elements' errors in proportion.", "The formation energy is relative to bcc K, hcp Re and Cl₂ molecules.", "Our list of phases has no other structure of this formula, so none was compared.", "Its gap is called direct or indirect in the zone of the magnetic cell, which is twice as large as the crystal's primitive cell and folds its bands.", "Without a U, the gap in r²SCAN+rVV10 of a compound with moments on an open d shell can be several times too narrow.", "The magnetic orders were compared without spin–orbit coupling, which is strong on Re, and can change which is lowest.", "r²SCAN+rVV10 can choose the wrong magnetic order, or give one to a crystal that really has none."], "structure": {"cell": {"a": 9.73}, "sites": [["K", "8c", 0.25, 0.25, 0.25], ["Re", "4a", 0, 0, 0], ["Cl", "24e", 0.2424, 0, 0]], "relaxed_in": "r²SCAN+rVV10", "before_relaxation": {"source": "a measured one from the Crystallography Open Database", "space_group": "Fm-3m", "cell": {"a": 9.861}, "sites": [["K", "8c", 0.25, 0.25, 0.25], ["Re", "4a", 0, 0, 0], ["Cl", "24e", 0.24, 0, 0]]}}, "values": {"formation_energy_eV_per_atom": -1.634, "energy_above_hull_meV_per_atom": 0, "cohesive_energy_eV_per_atom": 3.6, "band_gap_eV": 1.64, "gap_is_direct": false, "least_direct_gap_eV": 1.92, "density_g_per_cm3": 3.44, "volume_Å3_per_atom": 25.59, "magnetic_order": "antiferromagnetic", "kind_of_order_is_decided_in_this_method": true, "net_moment_μB_per_formula_unit": 0.0, "formation_energy_with_spin_orbit_eV_per_atom": -1.627, "band_gap_with_spin_orbit_eV": 1.64, "dimensions_of_bonding": 3, "is_polar": false, "nearest_neighbours_Å": {"Re–Cl": 2.36, "K–Cl": 3.44}, "neighbours": {"K": "12 Cl at 3.44 Å [KCl₁₂ cuboctahedron]", "Re": "6 Cl at 2.36 Å [ReCl₆ octahedron]", "Cl": "1 Re at 2.36 Å and 4 K at 3.44 Å"}, "lowest_mixture_of_other_formulas": [{"formula": "KReCl6", "space_group": "C2/c", "share_of_atoms": 0.444, "formation_energy_eV_per_atom": -1.272, "structure_is_from": "OQMD"}, {"formula": "KCl", "space_group": "Fm-3m", "share_of_atoms": 0.333, "formation_energy_eV_per_atom": -2.288, "structure_is_from": "the Materials Project"}, {"formula": "ReCl3", "space_group": "R-3m", "share_of_atoms": 0.222, "formation_energy_eV_per_atom": -0.916, "structure_is_from": "the Materials Project"}], "energy_above_that_mixture_meV_per_atom": -102}, "measured": ["Measured at an unlisted temperature: a = 9.861 Å (Zeitschrift für Kristallographie 94, 246, 1936; COD 1010264). Cells that old were often given in kX units, and so may be 0.2% too short. The relaxed volume is 3.9% smaller. In the measured cell, the relaxed fractional coordinates put every atom within 0.03 Å of its measured place.", "The measured enthalpy of formation is −1.535 eV per atom, from thermochemical studies, taken here to be of the form with space group Fm-3m (Cartwright, thesis, 1975).", "The measured highest zone-centre phonon that isn't an LO mode is 359 cm⁻¹, by vibrational spectroscopy (Parker et al., Inorganic Chemistry, 2022).", "A measured enthalpy of formation is usually for about 298 K, and from the elements in their standard states. It includes zero-point motion and the heat that the compound and its elements take up from 0 K, which a calculated formation energy leaves out.", "Measured: density 3.34 g/cm³.", "Measured: density 3.34 g/cm³ (298 K).", "Measured: formation enthalpy -1333 kJ/mol, or -1.535 eV/atom (solution thermochemistry).", "Measured: formation enthalpy -1333 kJ/mol (solution thermochemistry).", "Measured: formation enthalpy -1333 kJ/mol.", "Measured: volume 26.64 Å³/atom (diffraction)."], "notes_on_the_results": {"notes": ["The relaxed crystal is itself among the listed phases, one from the Materials Project, and the Materials Project or the COD lists a sample in its space group."]}, "run_times": {"relaxation_and_ground_state": ["r²SCAN+rVV10 single point, 7 runs: from 6 s (9 atoms, 4×4×4 k-mesh, spin-polarised) to 16 s (18 atoms, 32 k-points, spin-polarised, light settings) on 4 vCPUs (AMD EPYC), summing to 74 s.", "r²SCAN+rVV10 single point (18 atoms, 108 k-points, spin-polarised): 13 s on 16 vCPUs (AMD EPYC).", "r²SCAN+rVV10 relaxation (9 atoms, 4×4×4 k-mesh, spin-polarised, 4 steps): 11 s on 4 vCPUs (AMD EPYC).", "r²SCAN+rVV10 single point with band energies, 3 runs (18 atoms, spin-polarised): from 9 s (18 k-points, bands at 12 k-points) to 10 s (108 k-points, bands at 20 k-points) on 16 vCPUs (AMD EPYC), summing to 29 s.", "r²SCAN+rVV10+SOC single point with band energies (18 atoms, 18 k-points, bands at 12 k-points): 77 s on 16 vCPUs (AMD EPYC).", "Together these used 37 vCPU-minutes."]}}